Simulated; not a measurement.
{"formula": "VTe4O12", "space_group": "P1", "property": "relaxed structure and formation energy", "method": {"name": "r²SCAN", "program": "our DFT code", "known_error": "On oxides and halides in our tests, it missed measured formation enthalpies by 0.07 eV per atom and volumes by 1% on average. Its competing phases and elements may have used any of our builds. Put on one zero, their energies agreed within 0.13 meV per atom in nine of ten, but about one magnetic run in fifty ended in another state."}, "notes": ["A learned potential took the relaxation's first steps, and DFT finished it. No distortion of lower symmetry was looked for, except any that an order of spins or orbitals brings, so the crystal may be unstable against one.", "The values with spin–orbit coupling rest on a further run, with no atom moved and the spins started along c. All the others leave it out. In our tests on six compounds, our DFT code and VASP differed by 0.01 eV per atom on average in the coupling's effect on the formation energy.", "The hull is built from a list of measured and predicted phases of these elements, in the same method. Most of those were relaxed by a learned potential and then loosely by DFT, which in a few left the potential's cell as it was.", "In our tests the cohesive energies of 22 transition metals missed by 0.4 eV per atom on average, and a compound carries its elements' errors in proportion.", "A label such as Te1 counts that element's sites, in the structure's order.", "The formation energy is relative to bcc V, trigonal Te and O₂ molecules.", "Our list of phases has no other structure of this formula, so none was compared.", "The relaxed crystal is itself among the listed phases, one from the Materials Project.", "Its gap is called direct or indirect in the zone of the magnetic cell, which is twice as large as the crystal's primitive cell and folds its bands.", "r²SCAN can choose the wrong magnetic order, or give one to a crystal that really has none."], "caution": "Some of these results are doubtful; see the notes after them.", "values": {"formation_energy_eV_per_atom": -1.197, "energy_above_hull_meV_per_atom": 120, "cohesive_energy_eV_per_atom": 4.01, "band_gap_eV": 0.97, "gap_is_direct": false, "least_direct_gap_eV": 0.99, "density_g_per_cm3": 5.43, "volume_Å3_per_atom": 13.54, "magnetic_order": "antiferromagnetic", "kind_of_order_is_decided_in_this_method": false, "net_moment_μB_per_formula_unit": 0.0, "formation_energy_with_spin_orbit_eV_per_atom": -1.181, "band_gap_with_spin_orbit_eV": 0.96, "dimensions_of_bonding": 3, "is_polar": true, "nearest_neighbours_Å": {"V–O": 1.82, "Te–O": 1.88}, "neighbours": {"V": "6 O (4 at 1.82 to 1.90 and 2 at 2.14 to 2.25 Å) [VO₆ octahedron, uneven bonds, angles 74 to 104°]", "Te1 and Te3": "6 O at 1.88 to 2.02 Å [TeO₆ octahedron, angles 76 to 101°]", "Te2 and Te4": "4 O at 1.88 to 2.21 Å", "O1, O4, O8 and O11": "1 V at 1.82 to 1.90 Å and 1 Te at 1.93 to 2.02 Å (V–O–Te 98 to 109°)", "O2": "2 Te at 1.90 and 2.19 Å and 1 V at 2.25 Å", "O3, O6, O7, O9 and O12": "2 Te at 1.88 to 2.01 Å (126 to 145° apart)", "O5": "2 Te at 1.88 and 2.21 Å (138° apart)", "O10": "2 Te at 1.93 and 2.10 Å and 1 V at 2.14 Å"}, "lowest_mixture_of_other_formulas": [{"formula": "Te2O5", "space_group": "P2_1", "share_of_atoms": 0.412, "formation_energy_eV_per_atom": -1.001, "structure_is_from": "the Materials Project"}, {"formula": "Te4O9", "space_group": "R-3", "share_of_atoms": 0.382, "formation_energy_eV_per_atom": -1.032, "structure_is_from": "the Materials Project"}, {"formula": "V2O5", "space_group": "P4/n", "share_of_atoms": 0.206, "formation_energy_eV_per_atom": -2.478, "structure_is_from": "our own calculations"}], "energy_above_that_mixture_meV_per_atom": 120}, "structure": {"cell": {"a": 5.029, "b": 5.789, "c": 8.09, "alpha": 77.93, "beta": 89.1, "gamma": 88.07}, "sites": [["V", "1a", 0.001, 0.0076, -0.0023], ["Te", "1a", 0.035, 0.3135, 0.6643], ["Te", "1a", 0.065, 0.4005, 0.2233], ["Te", "1a", 0.5016, 0.8499, 0.2148], ["Te", "1a", 0.4972, 0.7753, 0.6625], ["O", "1a", 0.1363, 0.2911, 0.9004], ["O", "1a", 0.1891, 0.0296, 0.2448], ["O", "1a", 0.1837, 0.6293, 0.6065], ["O", "1a", 0.3095, 0.8229, 0.0106], ["O", "1a", 0.322, 0.1381, 0.5961], ["O", "1a", 0.3636, 0.5389, 0.3091], ["O", "1a", 0.6392, 0.8539, 0.4345], ["O", "1a", 0.6993, 0.1201, 0.1062], ["O", "1a", 0.7066, 0.4679, 0.7091], ["O", "1a", 0.8156, 0.6999, 0.1389], ["O", "1a", 0.8848, 0.0052, 0.7862], ["O", "1a", 0.888, 0.3413, 0.4339]], "relaxed_in": "r²SCAN", "before_relaxation": {"source": "a calculated one from the Alexandria database", "space_group": "P1", "cell": {"a": 5.147, "b": 5.834, "c": 8.14, "alpha": 79.1, "beta": 89.35, "gamma": 88.2}, "sites": [["V", "1a", 0, 0, 0], ["Te", "1a", 0.0389, 0.3165, 0.6718], ["Te", "1a", 0.0602, 0.3942, 0.2266], ["Te", "1a", 0.5009, 0.8446, 0.2098], ["Te", "1a", 0.5056, 0.7833, 0.6618], ["O", "1a", 0.1338, 0.2907, 0.9099], ["O", "1a", 0.1884, 0.0259, 0.2393], ["O", "1a", 0.192, 0.6297, 0.6156], ["O", "1a", 0.3101, 0.8142, 0.0043], ["O", "1a", 0.3252, 0.1417, 0.6035], ["O", "1a", 0.3645, 0.5344, 0.3062], ["O", "1a", 0.6372, 0.8565, 0.4303], ["O", "1a", 0.6982, 0.1154, 0.1069], ["O", "1a", 0.7182, 0.4794, 0.7162], ["O", "1a", 0.8133, 0.6938, 0.132], ["O", "1a", 0.8826, 0.0091, 0.7817], ["O", "1a", 0.8915, 0.3417, 0.4396]]}}, "notes_on_the_results": {"notes": ["The lowest orders that were compared lie within 1 meV per magnetic atom of each other, so in this method the crystal would order only below about 10 K, if at all, unless other pairs of spins couple more strongly.", "Through its 6 O, V shares edges with 3 Te, and corners with 2 Te. Through its 4 to 6 O, each Te shares edges with 0 to 2 V, and corners with 0 to 2 V and 4 Te (Te–O–Te 126 to 145°).", "The V₂O₅ in the mixture lies 12 meV per atom below a measured form, which is in space group Pmmn (COD 2020756).", "The magnetic order is undecided, since the lowest states are too close to rank with confidence.", "The gap depends on the order: in r²SCAN and on the same k-points, another state, with a net moment of 1.0 μB per formula unit, has a gap that is 0.12 eV narrower.", "Without a U, the gap in r²SCAN of a compound with moments on an open d shell can be several times too narrow."]}, "run_times": {"relaxation_and_ground_state": ["The learned potential PET-OMat, first guess at the structure, which DFT may not use (17 atoms): 10 s on 4 vCPUs (AMD EPYC).", "Our DFT code, r²SCAN single point, 16 runs: from 10 s (17 atoms, 80 k-points, light settings) to 62 s (34 atoms, 96 k-points, spin-polarised) on 16 vCPUs (AMD EPYC), summing to 6.5 min.", "Our DFT code, r²SCAN relaxation (17 atoms, 80 k-points, spin-polarised, 10 steps): 54 s on 16 vCPUs (AMD EPYC).", "Our DFT code, r²SCAN single point with band energies, 3 runs (34 atoms, spin-polarised): from 29 s (30 k-points, bands at 15 k-points) to 3.2 min (96 k-points, bands at 185 k-points) on 16 vCPUs (AMD EPYC), summing to 5.1 min.", "Our DFT code, r²SCAN+SOC single point with band energies (34 atoms, 30 k-points, bands at 15 k-points): 82 s on 16 vCPUs (AMD EPYC).", "Together these used 3.7 vCPU-hours."]}}